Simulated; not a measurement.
{"formula": "Y2Ni2Cu", "space_group": "C2/c", "property": "optical response and colour of a metal", "method": {"name": "r²SCAN", "program": "dft", "known_error": "In our tests on 21 metals, its reflectance near 633 nm missed the measured one by 4 percentage points in the median, but by 19 to 28 in copper, TiN and AuAl₂, and in an earlier test by 38 in VN."}, "notes": ["The spectrum is that of independent particles, without local fields or spin–orbit coupling. The free electrons' damping isn't calculated, but taken as 0.1 eV. The transitions between bands are smeared by 0.1 eV, and their lifetimes, which would smooth peaks and dips, are left out.", "A reflectance is a flat surface's at normal incidence, and the colour is that of its mirror reflection in daylight. They and ε are means over polarisations. The film is free-standing and has that mean ε, and the sunlight is AM1.5G. The sphere is far smaller than the wavelength, and a value for a range is a mean over photon energy.", "r²SCAN puts the filled d bands of Cu too high, so any transitions from them begin too low, in a true metal by some tenths of an eV.", "The lowest plasmon is taken as the first energy at which ε₁ rises through zero with an ε₂ under 2, or under 5 if that zero is sharp. The strongest peak of energy loss can lie far higher. Over 8 eV ε₁ often grazes zero, so the plasmon can be many eV wide, and another zero could have counted. Its energy hasn't been tested against measurement."], "caution": "The crystal's structure or ground state is in some doubt; see the notes after the results.", "values": {"unscreened_plasma_energy_of_free_electrons_eV": 2.91, "least_unscreened_plasma_energy_over_polarisations_eV": 2.44, "polarisation_of_plasmon_and_onset": "in the direction in which the crystal conducts best", "lowest_plasmon_eV": 13.0, "interband_onset_eV": null, "reflectance_percent": {"450 nm": 57, "550 nm": 56, "633 nm": 56, "650 nm": 57}, "permittivity_at_633_nm": {"ε1": -2.5, "ε2": 19}, "interband_ε2": {"0.5 eV": 75, "0.75 eV": 50, "1 eV": 37, "1.25 eV": 30, "1.5 eV": 27, "2 eV": 19, "3 eV": 13, "5 eV": 5.6}, "plasmonic_quality_−ε1/ε2_at_633_nm": 0.13, "colour_CIELAB": {"L*": 80, "a*": 0, "b*": -1, "C*": 1}, "sunlight_absorbed_by_an_opaque_piece_percent": 39, "daylight_through_a_10_nm_film_percent": 23, "width_of_hyperbolic_range_eV": 0.0, "absorption_of_a_small_sphere_in_water_um2_per_um3": {"400 to 700 nm": 16, "700 to 1350 nm": 5.1}, "mean_interband_ε2_from_800_to_2500_nm": 41}, "structure": {"cell": {"a": 9.168, "b": 5.268, "c": 7.613, "beta": 104.63}, "sites": [["Y", "8f", 0.1483, 0.1427, 0.1485], ["Ni", "8f", 0.1353, 0.3631, 0.5031], ["Cu", "4e", 0, 0.6482, 0.25]], "relaxed_in": "r²SCAN", "starting_structure": "a calculated one from the Alexandria database"}, "ground_state": {"method": "r²SCAN", "program": "dft", "energy_above_hull_meV_per_atom": 17, "magnetic_order": "none"}, "notes_on_the_results": {"notes": ["The free electrons' plasma energy is 2.91 eV (3.6 along c, 2.5 along b and 2.4 perpendicular to the bc plane). The plasmon is given for light polarised in the direction in which the crystal conducts best. With the transitions between bands, the lowest plasmon lies at 13.00 eV, where that polarisation's ε₁ rises through zero and ε₂, with the free electrons' part, is 0.89.", "For light polarised in the direction in which the crystal conducts best, the ε₂ of the transitions between bands is already over 1 at 0.3 eV, the lowest energy that is looked at, so no onset is given. A clear window, in which it stays under 1 just above the plasmon, is looked for only where the plasmon lies under 5 eV.", "At 633 nm, by axis, ε is −7.1 + 18i at 17° from c, −0.59 + 19i along b and 0.17 + 21i at 32° from a. Depending on the polarisation, the reflectance runs from 53 to 60%, a contrast of 7 points.", "The absorption of a small sphere of it in water has no strong, clear peak between 0.5 and 5 eV, but rises to 91 μm² per μm³ by 5 eV. The sphere's plasmon needs ε₁ near −3.5 and a small ε₂.", "From 1.95 eV to 2.40 eV, ε₁ is negative for one polarisation and positive for another, and that is the widest of several such stretches. But to count as hyperbolic it has to be larger in size than ε₂ in both, and no such range is 0.05 eV wide. Within that stretch it comes nearest at 2.04 eV, where ε is −6.1 + 18i at 18° from c and 0.48 + 22i at 33° from a.", "The remaining notes are on the crystal's structure and ground state.", "The crystal lies 17 meV per atom above another structure of this formula, one from Alexandria in space group Immm."]}, "run_times": {"this_property": ["r²SCAN single point with independent-particle optics (10 atoms, 320 k-points, 160-point k-mesh for the optics, 171 bands, k·p interpolation between the k-points): 2.1 min on 4 vCPUs (AMD EPYC)."]}}